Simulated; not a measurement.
{"formula": "Sr2Ag2In", "space_group": "C2/m", "property": "optical response and colour of a metal", "method": {"name": "r²SCAN", "program": "dft", "known_error": "In our tests on 21 metals, its reflectance near 633 nm missed the measured one by 4 percentage points in the median, but by 19 to 28 in copper, TiN and AuAl₂, and in an earlier test by 38 in VN."}, "notes": ["The spectrum is that of independent particles, without local fields or spin–orbit coupling. The free electrons' damping isn't calculated, but taken as 0.1 eV. The transitions between bands are smeared by 0.1 eV, and their lifetimes, which would smooth peaks and dips, are left out.", "A reflectance is a flat surface's at normal incidence, and the colour is that of its mirror reflection in daylight. They and ε are means over polarisations. The film is free-standing and has that mean ε, and the sunlight is AM1.5G. The sphere is far smaller than the wavelength, and a value for a range is a mean over photon energy.", "r²SCAN puts the filled d bands of Ag too high, so any transitions from them begin too low, in a true metal by some tenths of an eV.", "The lowest plasmon is taken as the first energy at which ε₁ rises through zero with an ε₂ under 2, or under 5 if that zero is sharp. The strongest peak of energy loss can lie far higher. Over 8 eV ε₁ often grazes zero, so the plasmon can be many eV wide, and another zero could have counted. Its energy hasn't been tested against measurement."], "caution": "The crystal's structure or ground state is in some doubt; see the notes after the results.", "values": {"unscreened_plasma_energy_of_free_electrons_eV": 3.06, "least_unscreened_plasma_energy_over_polarisations_eV": 2.36, "polarisation_of_plasmon_and_onset": "in the direction in which the crystal conducts best", "lowest_plasmon_eV": 8.75, "interband_onset_eV": null, "reflectance_percent": {"450 nm": 61, "550 nm": 59, "633 nm": 64, "650 nm": 64}, "permittivity_at_633_nm": {"ε1": -8.7, "ε2": 12}, "interband_ε2": {"0.5 eV": 77, "0.75 eV": 54, "1 eV": 32, "1.25 eV": 23, "1.5 eV": 19, "2 eV": 11, "3 eV": 4.6, "5 eV": 3.5}, "plasmonic_quality_−ε1/ε2_at_633_nm": 0.73, "colour_CIELAB": {"L*": 82, "a*": 3, "b*": 0, "C*": 3}, "sunlight_absorbed_by_an_opaque_piece_percent": 35, "daylight_through_a_10_nm_film_percent": 38, "width_of_hyperbolic_range_eV": 0.0, "absorption_of_a_small_sphere_in_water_um2_per_um3": {"400 to 700 nm": 32, "700 to 1350 nm": 5.9}, "mean_interband_ε2_from_800_to_2500_nm": 38}, "structure": {"cell": {"a": 12.369, "b": 4.697, "c": 11.52, "beta": 117.93}, "sites": [["Sr", "4i", -0.0006, 0, 0.17], ["Sr", "4i", 0.1894, 0, 0.6147], ["Ag", "4i", 0.3681, 0, 0.9419], ["Ag", "4i", 0.4883, 0, 0.6158], ["In", "4i", 0.2752, 0, 0.1321]], "relaxed_in": "r²SCAN", "starting_structure": "a calculated one from the Alexandria database"}, "ground_state": {"method": "r²SCAN", "program": "dft", "energy_above_hull_meV_per_atom": 47, "magnetic_order": "none"}, "notes_on_the_results": {"notes": ["The free electrons' plasma energy is 3.06 eV (3.7 along b, 3.0 at 51° from a and 2.4 at 23° from c). The plasmon is given for light polarised in the direction in which the crystal conducts best. That polarisation's ε₁ first rises through zero at 4.34 eV, but with an ε₂ of 2.8 that is too damped to count as a plasmon. With such a loss a zero counts only if its width is under a fifth of its energy, and this one's width is 3.74 eV. The lowest zero that is sharp, or has little loss, is the plasmon at 8.75 eV.", "For light polarised in the direction in which the crystal conducts best, the ε₂ of the transitions between bands is already over 1 at 0.3 eV, the lowest energy that is looked at, so no onset is given. A clear window, in which it stays under 1 just above the plasmon, is looked for only where the plasmon lies under 5 eV.", "At 633 nm, depending on the polarisation, the reflectance runs from 60 to 67%, a contrast of 7 points.", "Between 0.5 and 5 eV, a small sphere of it in water absorbs with its most prominent peak at 3.68 eV, where its cross-section for each volume is 97 μm² per μm³ and ε is −2.9 + 3.0i for the polarisation that absorbs most. The sphere's plasmon needs ε₁ near −3.5 and a small ε₂.", "From 4.34 eV to 5.33 eV, ε₁ is negative for one polarisation and positive for another, and that is the widest of several such stretches. But to count as hyperbolic it has to be larger in size than ε₂ in both, and no such range is 0.05 eV wide. Within that stretch it comes nearest at 4.76 eV, where ε is −0.84 + 2.8i along c and 0.53 + 3.4i along b.", "The remaining notes are on the crystal's structure and ground state.", "Another structure of this formula, one built by analogy with a form of Li₂Sr₂In, in space group C2/c, lies 46 meV per atom below the crystal."]}, "run_times": {"this_property": ["r²SCAN single point with independent-particle optics (10 atoms, 240 k-points, 173 bands, k·p interpolation between the k-points): 64 s on 16 vCPUs (AMD EPYC)."]}}